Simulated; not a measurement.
{"formula": "Ba6Ni7F26", "space_group": "Immm", "property": "infrared spectrum", "method": {"name": "r²SCAN+U (U = 2.4 eV on Ni), from the harmonic vibrations at Γ and the Born charges, with those charges from Berry phases, and with the electronic permittivity in HSE06", "program": "dft", "known_error": "In our tests of r²SCAN on 200 measured infrared and Raman lines of 41 crystals, half of the frequencies were within 1.6% and nine in ten within 7%, soft ones worst, but no intensity was compared with a measurement; none of those tests was on a magnet."}, "notes": ["In our tests HSE06's electronic permittivity was 5% below the measured one in MnO, and 7 to 25% below PBEsol+U's in four oxides.", "By symmetry, the optical modes are 18Ag + 11B1g + 13B2g + 15B3g, seen in Raman spectra alone; 16B1u + 18B2u + 16B3u, seen in infrared spectra alone; and 7Au, seen in neither.", "Only a few kinds of bond are examined in naming a mode's motion, so it may also stretch others.", "The lines are at their harmonic, transverse frequencies, and a negative one is imaginary. Stability away from Γ wasn't calculated. Intensities are areas, averaged over directions and for a mole of the formula as it's written. A relative one has the largest as 100, and is null where symmetry forbids the line. Brackets give the direction of the field that is absorbed. Only the main shares of the kinetic energy are given.", "The remaining notes are on the crystal's structure and ground state.", "In our tests on five chlorides and bromides, the gap in r²SCAN with a U was up to 1.5 eV too narrow. We have tested no fluoride, whose gap may be several eV too narrow.", "r²SCAN+U can choose the wrong magnetic order, or give one to a crystal that really has none."], "caution": "Some of these results are doubtful; see the notes after them.", "values": {"infrared_active_lines": 50, "strongest_line_cm-1": 423, "its_intensity_km_per_mol": 1110, "total_intensity_km_per_mol": 8373, "highest_polar_longitudinal_frequency_cm-1": 512, "lines": [{"frequency_cm-1": -11, "symmetry": "B3g", "relative_intensity": null, "raman_active": true, "kinetic_energy": "F 52%, Ba 28%, Ni 19%"}, {"frequency_cm-1": 40, "symmetry": "B3g", "relative_intensity": null, "raman_active": true, "kinetic_energy": "Ba 52%, F 47%"}, {"frequency_cm-1": 50, "symmetry": "B1g", "relative_intensity": null, "raman_active": true, "kinetic_energy": "F 87%"}, {"frequency_cm-1": 55, "symmetry": "Au", "relative_intensity": null, "raman_active": false, "kinetic_energy": "Ba 74%, F 26%"}, {"frequency_cm-1": 61, "symmetry": "B2g", "relative_intensity": null, "raman_active": true, "kinetic_energy": "F 63%, Ba 35%"}, {"frequency_cm-1": 67, "symmetry": "B2u (∥ b)", "relative_intensity": 3, "raman_active": false, "kinetic_energy": "Ba 62%, F 26%"}, {"frequency_cm-1": 69, "symmetry": "Ag", "relative_intensity": null, "raman_active": true, "kinetic_energy": "Ba 87%"}, {"frequency_cm-1": 69, "symmetry": "B1u (∥ c)", "relative_intensity": 1, "raman_active": false, "kinetic_energy": "Ba 79%"}, {"frequency_cm-1": 70, "symmetry": "B3u (∥ a)", "relative_intensity": 18, "raman_active": false, "kinetic_energy": "Ba 70%, F 25%"}, {"frequency_cm-1": 78, "symmetry": "B2g", "relative_intensity": null, "raman_active": true, "kinetic_energy": "Ba 84%"}, {"frequency_cm-1": 81, "symmetry": "B2u (∥ b)", "relative_intensity": 15, "raman_active": false, "kinetic_energy": "Ba 49%, F 27%, Ni 24%"}, {"frequency_cm-1": 86, "symmetry": "B3u (∥ a)", "relative_intensity": 3, "raman_active": false, "kinetic_energy": "Ni 45%, F 30%, Ba 25%"}, {"frequency_cm-1": 88, "symmetry": "B2g", "relative_intensity": null, "raman_active": true, "kinetic_energy": "F 49%, Ba 42%"}, {"frequency_cm-1": 88, "symmetry": "B3g", "relative_intensity": null, "raman_active": true, "kinetic_energy": "Ba 66%, F 33%"}, {"frequency_cm-1": 92, "symmetry": "B1u (∥ c)", "relative_intensity": 25, "raman_active": false, "kinetic_energy": "Ba 59%, F 25%, Ni 16%"}, {"frequency_cm-1": 92, "symmetry": "B1g", "relative_intensity": null, "raman_active": true, "kinetic_energy": "Ba 86%"}, {"frequency_cm-1": 96, "symmetry": "Au", "relative_intensity": null, "raman_active": false, "kinetic_energy": "F 80%, Ba 20%"}, {"frequency_cm-1": 99, "symmetry": "Ag", "relative_intensity": null, "raman_active": true, "kinetic_energy": "Ba 95%"}, {"frequency_cm-1": 107, "symmetry": "B3u (∥ a)", "relative_intensity": 16, "raman_active": false, "kinetic_energy": "F 46%, Ni 29%, Ba 26%"}, {"frequency_cm-1": 109, "symmetry": "B3g", "relative_intensity": null, "raman_active": true, "kinetic_energy": "Ba 77%, F 20%"}, {"frequency_cm-1": 114, "symmetry": "B1u (∥ c)", "relative_intensity": 0, "raman_active": false, "kinetic_energy": "F 40%, Ni 39%, Ba 20%"}, {"frequency_cm-1": 115, "symmetry": "B1g", "relative_intensity": null, "raman_active": true, "kinetic_energy": "F 81%, Ni 19%"}, {"frequency_cm-1": 121, "symmetry": "B2u (∥ b)", "relative_intensity": 1, "raman_active": false, "kinetic_energy": "Ba 61%, F 30%"}, {"frequency_cm-1": 122, "symmetry": "B1u (∥ c)", "relative_intensity": 10, "raman_active": false, "kinetic_energy": "Ba 82%"}, {"frequency_cm-1": 125, "symmetry": "B3g", "relative_intensity": null, "raman_active": true, "kinetic_energy": "Ba 58%, F 37%"}, {"frequency_cm-1": 129, "symmetry": "Ag", "relative_intensity": null, "raman_active": true, "kinetic_energy": "Ba 91%"}, {"frequency_cm-1": 130, "symmetry": "B2u (∥ b)", "relative_intensity": 7, "raman_active": false, "kinetic_energy": "F 48%, Ba 31%, Ni 21%"}, {"frequency_cm-1": 140, "symmetry": "B3u (∥ a)", "relative_intensity": 0, "raman_active": false, "kinetic_energy": "F 80%, Ni 17%"}, {"frequency_cm-1": 145, "symmetry": "B2u (∥ b)", "relative_intensity": 15, "raman_active": false, "kinetic_energy": "F 50%, Ba 27%, Ni 23%"}, {"frequency_cm-1": 149, "symmetry": "B2g", "relative_intensity": null, "raman_active": true, "kinetic_energy": "Ni 48%, F 48%"}, {"frequency_cm-1": 152, "symmetry": "Au", "relative_intensity": null, "raman_active": false, "kinetic_energy": "F 96%"}, {"frequency_cm-1": 156, "symmetry": "B3g", "relative_intensity": null, "raman_active": true, "kinetic_energy": "Ni 53%, F 45%"}, {"frequency_cm-1": 157, "symmetry": "B3u (∥ a)", "relative_intensity": 34, "raman_active": false, "kinetic_energy": "F 61%, Ni 24%, Ba 15%"}, {"frequency_cm-1": 157, "symmetry": "B2g", "relative_intensity": null, "raman_active": true, "kinetic_energy": "F 59%, Ba 24%, Ni 17%"}, {"frequency_cm-1": 158, "symmetry": "B1g", "relative_intensity": null, "raman_active": true, "kinetic_energy": "F 92%"}, {"frequency_cm-1": 159, "symmetry": "B1u (∥ c)", "relative_intensity": 2, "raman_active": false, "kinetic_energy": "Ni 53%, F 46%"}, {"frequency_cm-1": 160, "symmetry": "B2u (∥ b)", "relative_intensity": 5, "raman_active": false, "kinetic_energy": "F 89%"}, {"frequency_cm-1": 164, "symmetry": "B3g", "relative_intensity": null, "raman_active": true, "kinetic_energy": "F 90%"}, {"frequency_cm-1": 165, "symmetry": "Ag", "relative_intensity": null, "raman_active": true, "kinetic_energy": "Ni 47%, F 35%, Ba 18%"}, {"frequency_cm-1": 172, "symmetry": "B1g", "relative_intensity": null, "raman_active": true, "kinetic_energy": "Ni 57%, F 40%"}, {"frequency_cm-1": 173, "symmetry": "Ag", "relative_intensity": null, "raman_active": true, "kinetic_energy": "Ni 63%, F 34%"}, {"frequency_cm-1": 173, "symmetry": "B2u (∥ b)", "relative_intensity": 3, "raman_active": false, "kinetic_energy": "F 75%, Ni 22%"}, {"frequency_cm-1": 180, "symmetry": "B2g", "relative_intensity": null, "raman_active": true, "kinetic_energy": "F 77%, Ni 18%"}, {"frequency_cm-1": 183, "symmetry": "B3u (∥ a)", "relative_intensity": 3, "raman_active": false, "kinetic_energy": "F 75%, Ni 18%"}, {"frequency_cm-1": 190, "symmetry": "B3g", "relative_intensity": null, "raman_active": true, "kinetic_energy": "F 90%"}, {"frequency_cm-1": 196, "symmetry": "B2u (∥ b)", "relative_intensity": 0, "raman_active": false, "kinetic_energy": "F 71%, Ni 25%"}, {"frequency_cm-1": 197, "symmetry": "Au", "relative_intensity": null, "raman_active": false, "kinetic_energy": "F 99%"}, {"frequency_cm-1": 197, "symmetry": "B1u (∥ c)", "relative_intensity": 0, "raman_active": false, "kinetic_energy": "Ni 56%, F 41%"}, {"frequency_cm-1": 198, "symmetry": "B3g", "relative_intensity": null, "raman_active": true, "kinetic_energy": "F 93%"}, {"frequency_cm-1": 201, "symmetry": "B2g", "relative_intensity": null, "raman_active": true, "kinetic_energy": "F 86%"}, {"frequency_cm-1": 204, "symmetry": "B1g", "relative_intensity": null, "raman_active": true, "kinetic_energy": "F 75%, Ni 23%"}, {"frequency_cm-1": 207, "symmetry": "B3u (∥ a)", "relative_intensity": 0, "raman_active": false, "kinetic_energy": "F 79%, Ni 18%"}, {"frequency_cm-1": 213, "symmetry": "Au", "relative_intensity": null, "raman_active": false, "kinetic_energy": "F 100%"}, {"frequency_cm-1": 214, "symmetry": "B3u (∥ a)", "relative_intensity": 15, "raman_active": false, "kinetic_energy": "F 83%, Ni 17%"}, {"frequency_cm-1": 214, "symmetry": "B1u (∥ c)", "relative_intensity": 7, "raman_active": false, "kinetic_energy": "F 56%, Ni 43%"}, {"frequency_cm-1": 219, "symmetry": "Ag", "relative_intensity": null, "raman_active": true, "kinetic_energy": "F 93%"}, {"frequency_cm-1": 222, "symmetry": "B3g", "relative_intensity": null, "raman_active": true, "kinetic_energy": "F 88%"}, {"frequency_cm-1": 229, "symmetry": "B1g", "relative_intensity": null, "raman_active": true, "kinetic_energy": "F 94%"}, {"frequency_cm-1": 229, "symmetry": "B2u (∥ b)", "relative_intensity": 27, "raman_active": false, "kinetic_energy": "F 65%, Ni 32%"}, {"frequency_cm-1": 236, "symmetry": "B2u (∥ b)", "relative_intensity": 45, "raman_active": false, "kinetic_energy": "F 61%, Ni 38%"}, {"frequency_cm-1": 236, "symmetry": "B2g", "relative_intensity": null, "raman_active": true, "kinetic_energy": "F 80%, Ni 20%"}, {"frequency_cm-1": 240, "symmetry": "B2g", "relative_intensity": null, "raman_active": true, "kinetic_energy": "F 89%"}, {"frequency_cm-1": 241, "symmetry": "Ag", "relative_intensity": null, "raman_active": true, "kinetic_energy": "F 64%, Ni 36%"}, {"frequency_cm-1": 242, "symmetry": "Au", "relative_intensity": null, "raman_active": false, "kinetic_energy": "F 100%"}, {"frequency_cm-1": 243, "symmetry": "Ag", "relative_intensity": null, "raman_active": true, "kinetic_energy": "F 82%, Ni 18%"}, {"frequency_cm-1": 247, "symmetry": "B1u (∥ c)", "relative_intensity": 78, "raman_active": false, "kinetic_energy": "F 78%, Ni 21%"}, {"frequency_cm-1": 251, "symmetry": "B2u (∥ b)", "relative_intensity": 3, "raman_active": false, "kinetic_energy": "F 78%, Ni 22%"}, {"frequency_cm-1": 251, "symmetry": "B3u (∥ a)", "relative_intensity": 0, "raman_active": false, "kinetic_energy": "F 57%, Ni 42%"}, {"frequency_cm-1": 253, "symmetry": "B3g", "relative_intensity": null, "raman_active": true, "kinetic_energy": "F 87%"}, {"frequency_cm-1": 261, "symmetry": "B3g", "relative_intensity": null, "raman_active": true, "kinetic_energy": "F 91%"}, {"frequency_cm-1": 266, "symmetry": "B1u (∥ c)", "relative_intensity": 11, "raman_active": false, "kinetic_energy": "F 89%"}, {"frequency_cm-1": 267, "symmetry": "Ag", "relative_intensity": null, "raman_active": true, "kinetic_energy": "F 52%, Ni 48%"}, {"frequency_cm-1": 268, "symmetry": "B2g", "relative_intensity": null, "raman_active": true, "kinetic_energy": "F 83%, Ni 15%"}, {"frequency_cm-1": 271, "symmetry": "B3u (∥ a)", "relative_intensity": 25, "raman_active": false, "kinetic_energy": "F 75%, Ni 25%"}, {"frequency_cm-1": 277, "symmetry": "B1u (∥ c)", "relative_intensity": 0, "raman_active": false, "kinetic_energy": "F 95%"}, {"frequency_cm-1": 286, "symmetry": "B2u (∥ b)", "relative_intensity": 9, "raman_active": false, "kinetic_energy": "F 82%"}, {"frequency_cm-1": 290, "symmetry": "B2u (∥ b)", "relative_intensity": 1, "raman_active": false, "kinetic_energy": "F 67%, Ni 32%"}, {"frequency_cm-1": 293, "symmetry": "B3u (∥ a)", "relative_intensity": 20, "raman_active": false, "kinetic_energy": "F 59%, Ni 40%"}, {"frequency_cm-1": 296, "symmetry": "B2g", "relative_intensity": null, "raman_active": true, "kinetic_energy": "F 99%", "motion": "stretches Ni–F"}, {"frequency_cm-1": 301, "symmetry": "B3g", "relative_intensity": null, "raman_active": true, "kinetic_energy": "F 93%"}, {"frequency_cm-1": 308, "symmetry": "B1u (∥ c)", "relative_intensity": 19, "raman_active": false, "kinetic_energy": "F 88%"}, {"frequency_cm-1": 316, "symmetry": "Ag", "relative_intensity": null, "raman_active": true, "kinetic_energy": "F 93%"}, {"frequency_cm-1": 319, "symmetry": "B1g", "relative_intensity": null, "raman_active": true, "kinetic_energy": "Ni 59%, F 41%", "motion": "stretches Ni–F"}, {"frequency_cm-1": 325, "symmetry": "Ag", "relative_intensity": null, "raman_active": true, "kinetic_energy": "F 87%"}, {"frequency_cm-1": 336, "symmetry": "Au", "relative_intensity": null, "raman_active": false, "kinetic_energy": "F 99%", "motion": "stretches Ni–F"}, {"frequency_cm-1": 341, "symmetry": "B1g", "relative_intensity": null, "raman_active": true, "kinetic_energy": "F 100%", "motion": "stretches Ni–F"}, {"frequency_cm-1": 344, "symmetry": "Ag", "relative_intensity": null, "raman_active": true, "kinetic_energy": "F 99%", "motion": "stretches Ni–F"}, {"frequency_cm-1": 346, "symmetry": "B2u (∥ b)", "relative_intensity": 2, "raman_active": false, "kinetic_energy": "F 63%, Ni 37%", "motion": "stretches Ni–F"}, {"frequency_cm-1": 351, "symmetry": "B1u (∥ c)", "relative_intensity": 3, "raman_active": false, "kinetic_energy": "F 85%", "motion": "stretches Ni–F"}, {"frequency_cm-1": 364, "symmetry": "B1g", "relative_intensity": null, "raman_active": true, "kinetic_energy": "F 97%", "motion": "stretches Ni–F"}, {"frequency_cm-1": 367, "symmetry": "B3u (∥ a)", "relative_intensity": 3, "raman_active": false, "kinetic_energy": "F 84%, Ni 16%", "motion": "stretches Ni–F"}, {"frequency_cm-1": 371, "symmetry": "B3u (∥ a)", "relative_intensity": 41, "raman_active": false, "kinetic_energy": "F 71%, Ni 29%", "motion": "stretches Ni–F"}, {"frequency_cm-1": 376, "symmetry": "B2u (∥ b)", "relative_intensity": 5, "raman_active": false, "kinetic_energy": "F 89%", "motion": "stretches Ni–F"}, {"frequency_cm-1": 382, "symmetry": "B2g", "relative_intensity": null, "raman_active": true, "kinetic_energy": "F 84%, Ni 16%", "motion": "stretches Ni–F"}, {"frequency_cm-1": 392, "symmetry": "Ag", "relative_intensity": null, "raman_active": true, "kinetic_energy": "F 87%", "motion": "stretches Ni–F"}, {"frequency_cm-1": 397, "symmetry": "B1u (∥ c)", "relative_intensity": 2, "raman_active": false, "kinetic_energy": "F 82%, Ni 18%", "motion": "stretches Ni–F"}, {"frequency_cm-1": 406, "symmetry": "B3u (∥ a)", "relative_intensity": 44, "raman_active": false, "kinetic_energy": "F 70%, Ni 29%", "motion": "stretches Ni–F"}, {"frequency_cm-1": 411, "symmetry": "B2g", "relative_intensity": null, "raman_active": true, "kinetic_energy": "F 71%, Ni 29%", "motion": "stretches Ni–F"}, {"frequency_cm-1": 420, "symmetry": "B3g", "relative_intensity": null, "raman_active": true, "kinetic_energy": "F 67%, Ni 32%", "motion": "stretches Ni–F"}, {"frequency_cm-1": 420, "symmetry": "Ag", "relative_intensity": null, "raman_active": true, "kinetic_energy": "F 75%, Ni 24%", "motion": "stretches Ni–F"}, {"frequency_cm-1": 423, "symmetry": "B2u (∥ b)", "relative_intensity": 100, "raman_active": false, "kinetic_energy": "F 78%, Ni 22%", "motion": "stretches Ni–F"}, {"frequency_cm-1": 423, "symmetry": "B3u (∥ a)", "relative_intensity": 26, "raman_active": false, "kinetic_energy": "F 85%, Ni 15%", "motion": "stretches Ni–F"}, {"frequency_cm-1": 428, "symmetry": "B2u (∥ b)", "relative_intensity": 12, "raman_active": false, "kinetic_energy": "F 83%, Ni 17%", "motion": "stretches Ni–F"}, {"frequency_cm-1": 433, "symmetry": "Ag", "relative_intensity": null, "raman_active": true, "kinetic_energy": "F 98%", "motion": "stretches Ni–F"}, {"frequency_cm-1": 434, "symmetry": "B1u (∥ c)", "relative_intensity": 39, "raman_active": false, "kinetic_energy": "F 71%, Ni 28%", "motion": "stretches Ni–F"}, {"frequency_cm-1": 435, "symmetry": "B1g", "relative_intensity": null, "raman_active": true, "kinetic_energy": "F 84%, Ni 16%", "motion": "stretches Ni–F"}, {"frequency_cm-1": 461, "symmetry": "B3u (∥ a)", "relative_intensity": 12, "raman_active": false, "kinetic_energy": "F 93%", "motion": "stretches Ni–F"}, {"frequency_cm-1": 465, "symmetry": "B1u (∥ c)", "relative_intensity": 40, "raman_active": false, "kinetic_energy": "F 65%, Ni 35%", "motion": "stretches Ni–F"}, {"frequency_cm-1": 476, "symmetry": "Ag", "relative_intensity": null, "raman_active": true, "kinetic_energy": "F 97%", "motion": "stretches Ni–F"}, {"frequency_cm-1": 488, "symmetry": "B3g", "relative_intensity": null, "raman_active": true, "kinetic_energy": "F 67%, Ni 32%", "motion": "stretches Ni–F"}, {"frequency_cm-1": 495, "symmetry": "B1u (∥ c)", "relative_intensity": 1, "raman_active": false, "kinetic_energy": "F 88%", "motion": "stretches Ni–F"}, {"frequency_cm-1": 497, "symmetry": "Ag", "relative_intensity": null, "raman_active": true, "kinetic_energy": "F 91%", "motion": "stretches Ni–F"}, {"frequency_cm-1": 506, "symmetry": "B2u (∥ b)", "relative_intensity": 2, "raman_active": false, "kinetic_energy": "F 89%", "motion": "stretches Ni–F"}, {"frequency_cm-1": 510, "symmetry": "Ag", "relative_intensity": null, "raman_active": true, "kinetic_energy": "F 100%", "motion": "stretches Ni–F"}]}, "structure": {"cell": {"a": 5.867, "b": 12.201, "c": 15.056}, "sites": [["Ba", "4i", 0, 0, 0.1463], ["Ba", "8l", 0, 0.2387, 0.3517], ["Ni", "2b", 0, 0.5, 0.5], ["Ni", "4f", 0.2525, 0.5, 0], ["Ni", "4g", 0, 0.2322, 0], ["Ni", "4j", 0.5, 0, 0.274], ["F", "4i", 0, 0, 0.4091], ["F", "4j", 0.5, 0, 0.1317], ["F", "4j", 0.5, 0, 0.4089], ["F", "8l", 0, 0.2204, 0.1289], ["F", "8n", 0.2507, 0.1121, 0], ["F", "8n", 0.2623, 0.3356, 0], ["F", "16o", 0.2351, 0.385, 0.2429]], "relaxed_in": "r²SCAN+U (U = 2.4 eV on Ni)", "starting_structure": "a guess, made by putting other elements into another crystal's structure, and relaxing or resizing it with learned potentials"}, "ground_state": {"method": "r²SCAN+U", "program": "dft", "energy_above_hull_meV_per_atom": 0, "magnetic_order": "ferrimagnetic"}, "notes_on_the_results": {"notes": ["The Born charges, as means over directions and each element's atoms, are 2.69 for Ba, 2.10 for Ni and −1.19 for F. A line's dipole needn't follow from the mean Born charges, since their principal values run from −1.67 to −0.60 for F.", "The lowest vibration at Γ, at 11i cm⁻¹, is too near zero to tell whether the crystal would distort."]}, "run_times": {"this_property": ["r²SCAN+U finite-difference Γ-point phonons with their ground state (39 atoms, 24 k-points, spin-polarised): 24 min on 16 vCPUs (Intel Xeon).", "r²SCAN+U single point with Berry-phase polarisation, 46 runs (39 atoms, 4×4×4 k-mesh, spin-polarised): 57 s to 3.7 min each on 16 vCPUs (Intel Xeon), summing to 89 min.", "HSE06 single point (39 atoms, 9 k-points, spin-polarised): 95 s on 16 vCPUs (Intel Xeon).", "HSE06 DFPT permittivity and Born charges with their ground state (39 atoms, 9 k-points, further k-points of its own for the field's response, spin-polarised): 15 min on 32 vCPUs (Intel Xeon).", "Together these used 39 vCPU-hours."]}}